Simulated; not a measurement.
{"film": "amorphous In–Ga–Zn oxide (In:Ga:Zn = 1:1:2)", "defect": "one Cl in place of an O", "series": "Cl atoms in place of O in amorphous In–Ga–Zn oxide (In:Ga:Zn = 1:1:2), from site to site", "method": "Plane-wave PAW DFT in our DFT code, at the one k-point (¼, ¼, ¼) and at the film's own fixed lattice. r²SCAN found the structures, with the middle of a smooth cutoff at 330 eV in the searches and then at 540 eV. HSE06, DD-PBE0 and HISS are single points at those structures, at 510 eV. DD-PBE0 has 1/ε∞ = 0.28 of exact exchange, by the film's calculated ε∞, and HISS is a double range-separated hybrid. An even number of electrons was relaxed without spin, and then tested for a lower magnetic state in r²SCAN, but not in the hybrids. \"HSE06, relaxed\" is no single point, but has each structure converged again in HSE06. At each charge DFT relaxed starting structures about the site. Where a first round of those gave a form of the wanted sort, with an even number of electrons, a learned potential proposed more. The lowest form of that sort was taken, which needn't be the lowest in the cell. Where hops were searched, it then settled, step by step, into any lower minimum that it reaches with its charge kept, either over less than 0.2 eV or, if that minimum is no hop away, by a way no higher than its lowest hop. The film wasn't annealed about it. At +1 it's the ion Cl⁻ at the chosen O's site, or within 2.5 Å of it. At −1, r²SCAN searched for a form that traps two further electrons on metals, of which one lies within 4.2 Å of that site or of the ion. Where there is none, or the level (+1/−1) lies over the conduction edge, it's a shallow donor as far as this search shows, and any such trap is at most metastable. Its starts had the ion at or beside its site, so that form and level are for an ion that has had no time to diffuse away. Parting into a neutral vacancy and a distant ion is often lower, and is estimated apart, where both were calculated. That adds the vacancy's formation energy to that of the added ion that is its cell's lowest in r²SCAN, with no interaction or barrier. Charge 0 wasn't searched, since all three traps of one electron that we tested gave it to the band in a larger cell. A formation energy has the Fermi level at the same method's conduction edge, counts Cl from ½Cl₂ and O from ½O₂ at rest, and has Kumagai and Oba's correction for a charge's images. A level (q/q′) is the Fermi level at which those charges' lowest forms tie. Unless they say otherwise, levels are counted from the same method's conduction edge in the perfect cell, with its atoms at rest, so a positive one is in the band. The valence edge is that cell's highest filled level, and a level under it means that the holes would rather be in the band. Two charges' forms may lie at different places, and what is calculated from both then includes the energy of that move. The edges are from a 2×2×2 mesh through Γ. Electrons that spread over more than a quarter of the atoms are the band's, and give no value. Atoms' charges and spins, lengths and harmonic wavenumbers are r²SCAN's, the last with all but the defect's own atoms held. A free energy adds the ideal gases, those atoms' modes and an O₂'s spin states, less the chosen O's three modes for each O of the film that those atoms include or replace, and no other change in the film's vibrations or edges. To see whether the glass itself had relaxed, each of r²SCAN's forms was undone and relaxed, which can miss a gain. A form one hop away wasn't, and may include one. It's the end of a hop that was recorded, and others may end lower. In, Ga and Zn count as bonded to O, F or N within 2.65, 2.35 and 2.5 Å, and to Cl within 0.35 more. Two anions are bonded within 2.1 Å, or 2.3 with Cl. A metal's count of O leaves out an added O₂. Its bond to O is broken or made if it passes that length by 0.15 Å on both sides. Coordinates are in Å from the middle of the defect's anions, or from the O that has most of a lone hole, as are a form's distances to the chosen site and to other forms. The film's change leaves out any atom that is added or taken out, with its bonds.", "film's_making": "The film is modelled by 8 cubic, periodic and stoichiometric cells of 162 atoms, with no surface and no hydrogen of their own. A learned potential cooled each from a melt, at 30 K/ps from 1,900 to 700 K, at no pressure. Most compositions were cooled more slowly, but those like this one then tend to crystallise. r²SCAN relaxed the cells to zero pressure, though a cube keeps a shear stress of about 1 GPa, and aged them: it put a vacancy (neutral, and +2) or a proton at each O, or a hydride beside each metal atom, relaxed, undid that and relaxed again, and kept any form that was over 0.04 eV lower with no O–O or metal–metal bond. A wider search can still find lower ones. A sputtered or ALD film isn't made so, and its structure may differ.", "known_errors": "At 30 sites of ten such defects in three compositions, r²SCAN's search was repeated with up to twice the starts and other random shakes. Of their 55 forms, 51 kept their energy within 0.05 eV. The other four differed by 0.3 to 0.5 eV (20 to 35% of r²SCAN's mean gap), two each way, so a search can miss a lower form. The two that fell were among the five traps beside F or Cl, so the level (+1/−1) may well be too high, there by 0.15 eV. In cells four times as large, relaxed again in r²SCAN at the lower cutoff and with no new search, 55 formation energies moved by 0.13 eV, and 39 levels by 0.12 (root mean squares; both about 9% of that gap). Those of charged added O, of two holes and of two trapped electrons moved by up to 0.5. At the same structures, 16 r²SCAN levels differed in VASP by 0.04 eV, and 47 formation energies by 0.08 (root mean squares; 3 and 6% of that gap). At 15 sites this defect's formation energy at +1 was higher there, by 0.13 eV (9%) on average, for a reason that we haven't traced. From each method's conduction edge, 27 two-electron levels of added O, and of N, F or Cl in an O's place, lay on average 0.60 eV higher in r²SCAN than in the RPA with G₀W₀'s edge, and 0.42 higher in HSE06 (20 and 14% of G₀W₀'s gap). DD-PBE0's and HISS's differed from the RPA's by 2 and 4% of it (root mean squares).", "lab_check": "No energy or level of this defect in an amorphous film was compared with a measurement, so those and their trends with composition are unchecked. In crystals, the enthalpies of making ZnCl₂, GaCl₃ and InCl₃ from their metals' oxides and Cl₂, with O₂ given off, were compared with measured ones, at 298 K and with r²SCAN's harmonic modes. HSE06's were 0.06 eV off for each Cl (a root mean square; 25% of these small enthalpies), within our bar of 0.2 eV, r²SCAN's 28%, DD-PBE0's 24% and HISS's 9%. HSE06's changes between metals were off by 12% of the measured changes, within our bar of 50%. None has dispersion, which would lower these open crystals, so errors may cancel there. HSE06's gap of amorphous InGaZnO₄ is 21% under measured ones, and DD-PBE0's and HISS's are 8 to 9% over.", "cell": {"atoms": "In18 Ga18 Zn36 O90", "side_Å": 12.81, "film's_density_g/cm³": 5.67}, "site": "cell 1, site 73 (In2Zn2), an O that was chosen at random, apart from its cell's others", "that_O_in_the_perfect_film": {"its_metals_(and_how_many_O_each_has)": "In at 2.04 Å (5 O), Zn at 2.07 Å (4 O), Zn at 2.10 Å (4 O), In at 2.17 Å (5 O)", "Bader_charge_e": -1.29, "electron's_potential_energy_over_the_mean_at_O_eV": -0.17, "atoms_within_3.5_Å_of_it_xyz": "O 0.00 0.00 0.00; In -1.14 -0.80 -1.50; Zn -0.41 -1.07 1.73; Zn 2.02 -0.26 0.54; In -0.22 2.03 0.72; O -0.76 0.74 2.49; O 1.31 -1.92 1.46; O -0.06 2.67 -1.36; O 2.42 1.57 1.16; O 0.09 -2.64 -1.91; O -0.26 -0.09 -3.26; O -2.26 -1.55 1.96; O 3.24 -0.29 -0.91; O -2.59 0.79 -2.11; Zn 0.29 1.81 -2.98"}, "cell's_gap_eV": {"r²SCAN": 1.35, "HSE06": 2.51, "DD-PBE0": 3.5, "HISS": 3.42, "HSE06, relaxed": 2.56}, "calculated_static_permittivity_in_the_correction": 11.5, "charges": [{"charge": "+1", "starting_structures": "44", "it_is": "a chloride ion", "its_anions": [{"atom": "Cl", "its_metals_(and_how_many_O_each_has)": "Zn at 2.53 Å (3 O), In at 2.68 Å (5 O), In at 2.71 Å (5 O)", "Bader_charge_e": -0.66}], "from_the_chosen_site_Å": 1.01, "film's_change": {"furthest_move": "In by 1.50 Å", "move_over_0.5_Å": "2 In, 14 O, 8 Zn and 1 Ga", "bonds_broken": "6 In–O, 1 Ga–O and 4 Zn–O", "bonds_made": "5 In–O, 1 Ga–O and 8 Zn–O"}, "atoms_within_3.5_Å_xyz": "Cl 0.00 0.00 0.00; Zn -0.34 -1.68 1.86; In -1.75 -1.67 -1.16; In -0.64 2.59 0.42; O -1.04 2.20 -1.70; O 2.55 0.33 1.65; O -2.20 -1.91 0.94; Zn -0.36 0.93 -2.91; Zn 2.63 -1.49 0.92; O 2.81 -1.13 -0.95; O -0.91 -0.97 -3.00; O 1.15 -2.80 1.55; Zn 2.72 1.95 0.58; O -1.01 -0.62 3.23", "its_own_atoms'_wavenumbers_cm⁻¹": [205, 185, 138], "formation_energy_eV": {"r²SCAN": 0.2, "HSE06": 0.47, "DD-PBE0": 0.86, "HISS": 0.87, "HSE06, relaxed": 0.51}, "of_which_the_images'_correction_in_r²SCAN_eV": 0.02, "to_add_for_a_free_energy_eV": {"against": "1 bar of Cl₂ and 0.2 bar of O₂"}}, {"charge": "−1", "starting_structures": "40, of which 23 shared their charge with a band, or had no bond to hold it", "it_is": "a chloride ion, with two electrons trapped near it", "its_anions": [{"atom": "Cl", "its_metals_(and_how_many_O_each_has)": "Zn at 2.52 Å (3 O), In at 2.59 Å (5 O), Zn at 2.65 Å (4 O), Zn at 2.82 Å (4 O)", "Bader_charge_e": -0.68}], "trapped_electrons": {"of_the_highest_filled_level": "In with 4 O has 25% (and gains 0.78 e), Zn with 3 O has 14% (and gains 0.28 e)", "closest_of_those_metals": "In–Zn at 2.65 Å, against 3.32 in the perfect film"}, "from_the_chosen_site_Å": 1.78, "film's_change": {"furthest_move": "In by 1.51 Å", "move_over_0.5_Å": "2 In, 7 O and 5 Zn", "bonds_broken": "2 In–O and 3 Zn–O", "bonds_made": "4 In–O and 5 Zn–O"}, "atoms_within_3.5_Å_xyz": "Cl 0.00 0.00 0.00; Zn 1.37 -1.64 1.34; In -1.24 2.12 0.81; Zn -0.85 0.47 -2.46; O -1.67 1.80 -1.39; Zn 2.13 1.57 0.98; O 1.90 0.00 2.16; O 2.49 -1.78 -0.20; In -2.18 -2.16 -0.66; O -1.43 -1.43 -2.55; O 2.73 1.59 -0.86; O 0.80 2.98 1.28; Zn -1.49 -2.35 1.90", "its_own_atoms'_wavenumbers_cm⁻¹": [257, 181, 116], "trapped_electrons'_Kohn–Sham_level_from_the_conduction_edge_eV": {"r²SCAN": -0.3, "HSE06": -0.94, "DD-PBE0": -1.82, "HISS": -1.44, "HSE06, relaxed": -1.01}, "formation_energy_eV": {"r²SCAN": 1.83, "HSE06": 1.62, "DD-PBE0": 1.19, "HISS": 1.4, "HSE06, relaxed": 1.58}, "of_which_the_images'_correction_in_r²SCAN_eV": 0.12, "to_add_for_a_free_energy_eV": {"against": "1 bar of Cl₂ and 0.2 bar of O₂"}}], "between_the_charges'_forms_in_r²SCAN_Å": {"+1 and −1": 0.8}, "levels_from_the_conduction_edge_eV": {"(+1/−1)": {"r²SCAN": 0.81, "HSE06": 0.58, "DD-PBE0": 0.17, "HISS": 0.26, "HSE06, relaxed": 0.53}}, "stablest_of_these_charges_at_the_conduction_edge,_before_any_hop": {"r²SCAN": "+1", "HSE06": "+1", "DD-PBE0": "+1", "HISS": "+1", "HSE06, relaxed": "+1"}, "those_methods_agree_on_it": true, "formation_energy_of_this_site's_bare_vacancy,_before_any_settling_elsewhere,_by_charge_eV": {"+2": {"r²SCAN": 3.65, "HSE06": 4.01, "DD-PBE0": 4.94, "HISS": 5.29, "HSE06, relaxed": 4.07}, "0": {"r²SCAN": 2.88, "HSE06": 2.69, "DD-PBE0": 2.77, "HISS": 3.24, "HSE06, relaxed": 2.68}}, "energy_of_filling_it_from_½Cl₂,_with_electrons_at_the_conduction_edge_eV": {"from charge 0 to +1": {"r²SCAN": -2.68, "HSE06": -2.22, "DD-PBE0": -1.91, "HISS": -2.37, "HSE06, relaxed": -2.17}, "from charge +2 to +1": {"r²SCAN": -3.45, "HSE06": -3.55, "DD-PBE0": -4.09, "HISS": -4.42, "HSE06, relaxed": -3.56}}, "if_it_parts_into_that_vacancy_and_a_distant_ion": {"added_ions_compared_in_this_cell": 1, "formation_energy_of_the_lowest_at_−1_eV": {"r²SCAN": -1.16, "HSE06": -0.98, "DD-PBE0": -1.42, "HISS": -1.37, "HSE06, relaxed": -1.01}, "its_sum_with_the_neutral_vacancy's_eV": {"r²SCAN": 1.73, "HSE06": 1.71, "DD-PBE0": 1.34, "HISS": 1.87, "HSE06, relaxed": 1.68}, "that_sum_over_the_searched_form_at_−1_eV": {"r²SCAN": -0.1, "HSE06": 0.09, "DD-PBE0": 0.15, "HISS": 0.47, "HSE06, relaxed": 0.09}, "level_(+1/−1)_with_that_sum,_from_the_conduction_edge_eV": {"r²SCAN": 0.76, "HSE06": 0.62, "DD-PBE0": 0.24, "HISS": 0.5, "HSE06, relaxed": 0.58}}, "notes": ["At charge +1, this is the form into which it settled while its hops were searched, 0.23 eV under the first search's lowest in r²SCAN. ", "At charge +1, the film doesn't go back once the defect is undone, but in r²SCAN stays 0.33 eV over where it began.", "At charge −1, in r²SCAN, the highest filled level lies over the conduction edge or within 0.3 eV of it, so in a larger cell the band may take its electrons.", "At charge −1, the film doesn't go back once the defect is undone, but in r²SCAN stays 0.49 eV over where it began.", "In r²SCAN, HSE06, DD-PBE0, HISS and relaxed HSE06 it's a shallow donor here, unless the ion can leave its site behind, and this form at −1 is at most metastable."], "note_on_the_runs": "A run of rough relaxations has up to four, with the time of all and the steps of the longest.", "run_times": ["rough r²SCAN relaxations of a search, in our DFT code, 47 runs (162 atoms): 107 to 2,226 s each on 4 vCPUs (AMD EPYC, AMD EPYC 9755, Intel Xeon).", "relaxations with a learned potential, and not DFT (162 atoms): 5 s on one shared H100.", "r²SCAN relaxation and single point, in our DFT code, 6 runs (162 atoms): 177 to 496 s each on 8 vCPUs (AMD EPYC, AMD EPYC 9755, Intel Xeon).", "single points in HSE06, DD-PBE0, HISS, with the search for lower states, in our DFT code, 2 runs (162 atoms): 41 to 56 s each on one H100.", "HSE06 relaxation and single point, in our DFT code, 2 runs (162 atoms): 23 to 30 s each on one H100.", "r²SCAN force constants by finite differences, in our DFT code, 4 runs (162 atoms): 216 to 732 s each on 8 vCPUs (AMD EPYC, AMD EPYC 9755, Intel Xeon).", "the molecule Cl₂ in each method, with its modes, in our DFT code (2 atoms): 194 s on 8 vCPUs (Intel Xeon).", "the molecule O₂ in each method, in our DFT code (2 atoms): 54 s on one H200.", "single points in HSE06, DD-PBE0, HISS, with the search for lower states, in our DFT code (162 atoms): 644 s on 16 vCPUs (AMD EPYC).", "HSE06 relaxation and single point, in our DFT code (162 atoms): 634 s on 16 vCPUs (AMD EPYC 9755).", "rough r²SCAN relaxations of a search, in our DFT code (162 atoms): 8 s on one H200.", "r²SCAN relaxation and single point, in our DFT code (162 atoms): 14 s on one H200.", "single points in HSE06, DD-PBE0, HISS, with the search for lower states, in our DFT code (162 atoms): 40 s on one H200.", "HSE06 relaxation and single point, in our DFT code (162 atoms): 21 s on one H200.", "single points in r²SCAN, HSE06, DD-PBE0, HISS, with the search for lower states, in our DFT code (162 atoms): 114 s on one H200.", "single points in HSE06, with the search for lower states, in our DFT code (162 atoms): 39 s on one H200."]}